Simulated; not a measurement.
{"formula": "Cu2CdGeTe2Se2", "space_group": "C2", "property": "point defect", "of": {"defect": "Cd vacancy"}, "method": {"name": "DD-RSH-CAM supercell at one k-point, with the atoms held where r²SCAN+rVV10 left them after a search in PBEsol, and corrected for its size", "program": "VASP 6.6.1, with our DFT code for the band gap and the permittivities, and pydefect 0.10.1 for the correction"}, "notes": ["Those differ slightly, which adds to the error of any difference between the runs, and can by itself fail a check.", "At a charge of 0 or above, the vacancy's holes can bond the anions around it in many ways. So further starting structures brought those anions together, or moved one towards the empty site. The most promising new structures, if any, were also relaxed in r²SCAN+rVV10, and count where it finds them clearly lower. A still lower one isn't ruled out.", "The remaining notes are on the crystal's structure and ground state.", "The ground state's two gaps alone don't show whether spin–orbit coupling has inverted the bands.", "r²SCAN+rVV10 puts Cu's and Ag's filled d levels too high, so such a compound's gap is typically 0.6 to 1.1 eV too narrow, and can close."], "caution": "Some of these results are doubtful; see the notes after them.", "structure": {"cell": {"a": 12.835, "b": 5.953, "c": 5.943, "beta": 116.65}, "sites": [["Cu", "4c", 0.2498, 0, 0.2764], ["Cd", "2a", 0, 0.4912, 0], ["Ge", "2b", 0, 0.0285, 0.5], ["Te", "4c", 0.1401, 0.7749, 0.8708], ["Se", "4c", 0.1336, 0.2421, 0.3976]], "relaxed_in": "r²SCAN+rVV10", "starting_structure": "a calculated one from the Open Quantum Materials Database"}, "values": {"host_band_gap_eV": 1.06, "stable_charges": [0, -1, -2], "further_charges_may_be_stable": true, "transition_levels": [{"charges": "0/-1", "above_valence_band_eV": null, "below_conduction_band_eV": null}, {"charges": "-1/-2", "above_valence_band_eV": null, "below_conduction_band_eV": null}]}, "ground_state": {"method": "r²SCAN+rVV10", "program": "our DFT code", "energy_above_hull_meV_per_atom": 21, "magnetic_order": "none"}, "notes_on_the_results": {"notes": ["Charges from +2 to −2 were calculated, in a supercell of 48 atoms whose images lie 11.0 Å apart. There, at one mean-value k-point, away from Γ, VASP relaxed 13 defect structures with PBEsol, and then, with r²SCAN+rVV10, the best at each charge that the defect held. A relaxation stops, often at its first step in the second functional, once it is predicted to gain under 4 meV more in the first or 8 meV in the second, and that gain is counted. One that runs out of steps may have up to 50 meV left. The size correction (after Kumagai and Oba) uses a static permittivity of 12.5 to 13.6 by axis, from our DFT code's perturbation theory with r²SCAN. That functional gives this crystal a direct gap of only 0.20 eV, so the permittivity is a rough one, from a coarse k-mesh that avoids the points of high symmetry.", "VASP then ran DD-RSH-CAM on two of the defect's structures and on the perfect cell, with the atoms held. Those are the states that were stable in r²SCAN or might become so, and the hybrid hasn't tested any other charge. The valence-band top is the perfect cell's highest level, moved by r²SCAN's step from its k-point to the true top, and the gap of 1.1 eV is DD-RSH-CAM's by our DFT code. These values leave out spin–orbit coupling, which narrows the ground state's gap by 0.07 eV. DD-RSH-CAM's share of exact exchange falls from 100% at short range to 7% at long range, which is the inverse of the crystal's electronic permittivity, and is half way between at 0.4 Å. In our tests DD-RSH-CAM gives Cu₂O its measured gap, but makes those of CuCl, CuBr and CuI 0.5 to 0.8 eV too wide.", "A carrier is widely spread in the hybrid. In so small a cell its exchange with itself and the size correction then make its level too deep, so that isn't settled. In our tests such acceptors came out 0.15 to 0.35 eV deeper than measured.", "As the Fermi level rises through the gap, the defect's charge goes from 0 to −1, then −2. (0/−1) isn't settled: at a charge of 0, a further hole may well be held like the one before it, but this method can't show by how much. (−1/−2) isn't settled, and came out 0.50 eV above the valence-band top and 0.56 eV below the conduction-band bottom. It isn't known whether the defect can turn positive.", "Counting from the valence-band top, the study from r²SCAN+rVV10's energies, in HSE06's gap of 0.8 eV, has (0/−1) shallow, about 0.038 eV from the valence-band top by a hydrogen-like model; (−1/−2) shallow, about 0.15 eV from the valence-band top by a hydrogen-like model.", "At a charge of −2, its 2 nearest Se (at first 2.66 Å away) move about 0.2 Å inwards, and its 2 nearest Te (at first 2.81 Å away) move about 0.3 Å inwards. At a charge of −1, with one unpaired electron and 41% of the atoms' spin on two Te, its 2 nearest Se (at first 2.66 Å away) move about 0.2 Å inwards, and its 2 nearest Te (at first 2.81 Å away) move about 0.3 Å inwards.", "At a charge of −1 a carrier has a wide orbital, which in so small a cell gains up to 0.13 eV too much by exchange with itself, so it may be bound that much less."], "on_the_method": {"known_error": "This sort of defect wasn't checked systematically, but donors' levels deeper than 0.1 eV were 0.4 eV from measured ones on average, and anion vacancies' 0.2 eV."}}, "run_times": {"this_property": ["Our DFT code, r²SCAN DFPT permittivity and Born charges with their ground state (8 atoms, 200 k-points, 9×9×9 k-mesh for the density and further k-points of its own for the field's response): 2.4 min on 16 vCPUs (AMD EPYC).", "Our DFT code, RPA@r²SCAN dielectric matrix at one q-point with its ground state (8 atoms, 4 k-points, 847 empty bands, 150 eV screening cutoff): 24 s on 16 vCPUs (AMD EPYC).", "Our DFT code, DD-RSH-CAM single point (8 atoms, 75 k-points): 2.6 min on 16 vCPUs (AMD EPYC).", "Our DFT code, DD-RSH-CAM's screened stand-in single point with band energies (8 atoms, 75 k-points, bands at 1 k-point): 2.3 min on 16 vCPUs (AMD EPYC).", "Our DFT code, r²SCAN single point, 2 runs (8 atoms): 12 s (48 k-points) and 20 s (200 k-points) on 4 vCPUs (AMD EPYC).", "Our DFT code, r²SCAN single point with band energies (8 atoms, 135 k-points, bands at 179 k-points): 12 s on 16 vCPUs (Intel Xeon).", "Our DFT code, r²SCAN single point with band energies (8 atoms, 135 k-points, bands at 5 k-points): 14 s on 4 vCPUs (AMD EPYC).", "Our DFT code, HSE06 single point with band energies, 2 runs (8 atoms, 75 k-points): 2.1 min (bands at 1 k-point) and 2.5 min (bands at 5 k-points) on 16 vCPUs (AMD EPYC).", "Our DFT code, HSE06 single point (8 atoms, 75 k-points): 99 s on 16 vCPUs (AMD EPYC).", "Our DFT code, r²SCAN single point with band energies (8 atoms, 5×5×5 k-mesh, bands at 4 k-points): 20 s on 4 vCPUs (AMD EPYC).", "Our DFT code, r²SCAN DFPT permittivity and Born charges with their ground state (8 atoms, 42 k-points): 3.2 min on 16 vCPUs (AMD EPYC).", "Our DFT code, r²SCAN DFPT Γ-point phonons with their ground state (8 atoms, 42 k-points): 15 min on 16 vCPUs (AMD EPYC).", "pydefect, finite-size charge corrections, 8 runs: 1 to 3 s each on 4 vCPUs, summing to 17 s.", "Its runs, timed or not, include those on the perfect crystal, and the semilocal search for the defect's structures."]}}